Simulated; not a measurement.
{"formula": "Ag2Ga2TeSe3", "space_group": "C2", "property": "spin–orbit splittings at the band edges", "method": {"name": "r²SCAN with spin–orbit coupling", "program": "dft", "known_error": "In our tests on 11 semiconductors with no atom heavier than tellurium, r²SCAN's split-off energies were typically 5% under the measured ones (in Carrier and Wei, arXiv:cond-mat/0403409), while its gaps are usually too narrow, and its spin splittings have had only one test against measurement (Sakano et al., arXiv:1205.3005)."}, "notes": ["The bands, and so the gap, were made self-consistent with spin–orbit coupling, with no atom moved.", "Coordinates of k are in the reciprocal axes of the conventional cell.", "The remaining notes are on the crystal's structure and ground state.", "r²SCAN+rVV10 puts Cu's and Ag's filled d levels too high, so such a compound's gap is typically 0.6 to 1.1 eV too narrow, and can close."], "caution": "Some of these results are doubtful; see the notes after them.", "values": {"r²SCAN_gap_without_the_coupling_eV": 0.85, "r²SCAN_gap_with_the_coupling_eV": 0.78, "valence_top_at": "near k = (0.03, 0, −0.03)", "conduction_bottom_at": "Γ", "valence_spin_splitting_meV": 31, "valence_spin_splitting_coefficient_α_eV_Å": 0.54, "conduction_spin_splitting_meV": 0, "conduction_spin_splitting_coefficient_α_eV_Å": 0.32}, "structure": {"cell": {"a": 12.629, "b": 6.01, "c": 6.144, "beta": 117.71}, "sites": [["Ag", "4c", 0.1343, 0, 0.8754], ["Ga", "4c", 0.1276, 0.4748, 0.3867], ["Te", "2a", 0, 0.7146, 0], ["Se", "2b", 0, 0.2561, 0.5], ["Se", "4c", 0.251, 0.2306, 0.286]], "relaxed_in": "r²SCAN+rVV10", "starting_structure": "a calculated one from the Materials Project"}, "ground_state": {"method": "r²SCAN+rVV10", "program": "dft", "energy_above_hull_meV_per_atom": 12, "magnetic_order": "none"}, "notes_on_the_results": {"notes": ["Without the coupling, the valence edge at Γ has three levels within 321 meV. With it, the second pair of levels there lies 190 meV lower than the first, and the third 513 meV lower. The closest fit to one threefold level has a split-off energy of 354 meV. That doesn't count as a value, since levels so far apart may be unrelated, and fit by chance.", "Without the coupling, the conduction edge isn't a threefold level that lies clear of the other bands, so it gets no split-off energy.", "Spins at the valence edge: the band's two branches lie 31 meV apart. The edge lies 0.032 Å⁻¹ from Γ, where time reversal makes them meet, and 7.2 meV higher than the band there. Near Γ they part by 2αk, with a linear coefficient α of 0.54 eV Å roughly along [1 0 3], 0.35 along [0 1 0], and 0.06 at right angles to both. The spins turn the opposite way to k as k goes round the point, in Dresselhaus's pattern. Their component along any one axis makes up at most 77% of their squared length, with each direction of k weighted by its splitting squared. By the same measure, Rashba's pattern makes up 11%. But the spin–orbit field that splits the branches keeps less to one axis than the spins do, since they follow it more fully along some axes than along others. The field's share, which is the largest α² over the sum of α² along α's three principal axes, is 70%, and counts as the overall share.", "Spins at the conduction edge: the band's two branches lie within 1 meV of each other. Near Γ they part by 2αk, with a linear coefficient α of 0.32 eV Å roughly along [2 0 3], 0.18 roughly along [1 0 −3], and 0.09 at right angles to both. The spins mix Rashba's pattern with Dresselhaus's. Their component along any one axis makes up at most 71% of their squared length, with each direction of k weighted by its splitting squared. By the same measure, Rashba's pattern makes up 83%."]}, "run_times": {"this_property": ["r²SCAN single point, 2 runs (8 atoms): 11 s (48 k-points) and 19 s (200 k-points) on 4 vCPUs.", "r²SCAN single point with band energies, 2 runs (8 atoms, 120 k-points): 8 s (bands at 5 k-points) and 81 s (bands at 194 k-points) on 4 vCPUs.", "r²SCAN+SOC single point with band energies (8 atoms, 75 k-points, with a search for the band edges over many further k-points): 42 s on 16 vCPUs (AMD EPYC).", "Together these used 19 vCPU-minutes."]}}